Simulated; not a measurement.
{"formula": "Na2CePuTe4", "space_group": "P2/m", "property": "a calculation that gave no result", "of": {"calculation": "a fit to the energies of spin orders", "settings": {"transition": "Néel"}}, "method": {"name": "a fit to the energies of spin orders, for the crystal as relaxed in r²SCAN+rVV10", "program": "The DFT code for the ground state"}, "notes": ["The remaining notes are on the crystal's structure and ground state.", "r²SCAN leaves the 4f electron of trivalent Ce at the Fermi level, which can make an insulator a metal. A partly filled 4f shell has several states in r²SCAN, and a calculation can end in one that is up to 0.1 eV per atom above the lowest.", "A partly filled 5f shell has several states in r²SCAN, and a calculation can end in one that is up to 0.1 eV per atom above the lowest, with another gap and another ranking of the magnetic orders.", "Spin–orbit coupling, which is left out, splits the 5f bands of plutonium, and may change the band gap markedly.", "Beside the open 4f shell of trivalent Ce, Eu or Yb, the gap in r²SCAN+rVV10 usually opens at the 4f levels, and was 4 to 8 times too narrow in our tests on five oxides.", "r²SCAN+rVV10 can choose the wrong magnetic order, or give one to a crystal that really has none."], "caution": "The crystal's structure or ground state is in some doubt; see the notes after the results.", "structure": {"cell": {"a": 7.867, "b": 4.555, "c": 7.817, "beta": 109.64}, "sites": [["Na", "1a", 0, 0, 0], ["Na", "1e", 0.5, 0.5, 0], ["Ce", "1f", 0, 0.5, 0.5], ["Pu", "1g", 0.5, 0, 0.5], ["Te", "2m", 0.2509, 0, 0.743], ["Te", "2n", 0.257, 0.5, 0.26]], "relaxed_in": "r²SCAN+rVV10", "starting_structure": "a calculated one from the Alexandria database"}, "ground_state": {"method": "r²SCAN+rVV10", "program": "dft", "energy_above_hull_meV_per_atom": 0, "magnetic_order": "antiferromagnetic", "kind_of_order_is_decided_in_this_method": false}, "notes_on_the_results": {"notes": ["The calculation in r²SCAN+rVV10 gave no ordering temperature. The couplings were to be fitted to the energies of collinear orders. 16 runs were made, in cells of up to 32 atoms, of which 4 are left out, for moments that changed their sizes or directions. The k-meshes have 24 to 80 points. That leaves too few to fix the couplings, so there are no values. Spins that turn over or change size with their order don't follow a Heisenberg model.", "The remaining notes are on the crystal's structure and ground state.", "The ground state's moments on plutonium are the spins alone, without the orbital moments that spin–orbit coupling brings. The real moments on plutonium, and their order, may be quite different, or they may vanish.", "The magnetic order is undecided, since the lowest states are too close to rank with confidence.", "The pattern of the opposed spins is in doubt, since the order that was lowest in rougher runs seems to lack a change of structure by which the ground state gained."]}, "run_times": {"this_calculation": ["r²SCAN+rVV10 single point, 15 runs (spin-polarised): from 3.4 min (16 atoms, 40 k-points) to 70 min (32 atoms, 24 k-points) on 16 vCPUs, summing to 6.1 h.", "r²SCAN+rVV10 single point, 2 runs (8 atoms, 80 k-points, spin-polarised): 8.4 to 14 min each on 4 vCPUs (Intel Xeon).", "r²SCAN+rVV10 single point, with its SCF unconverged, 3 runs (spin-polarised): from 9.3 min (16 atoms, 40 k-points) to 18 min (32 atoms, 24 k-points) on 16 vCPUs (Intel Xeon), summing to 45 min.", "Together these used 111 vCPU-hours."]}}